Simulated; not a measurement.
{"formula": "Na2Li2RhO4", "space_group": "C2/m", "property": "band gap", "method": {"name": "HSE06, without phonons or spin–orbit coupling", "program": "dft", "known_error": "In our one test on a magnet of a 4d or 5d metal HSE06's gap was about 2 eV wider than the measured one, and in 44 magnetic insulators of 3d metals it missed by 0.7 eV on average."}, "notes": ["The least direct gap is taken within one spin.", "HSE06's band edges were sought on its k-mesh, at points where the ground state's bands lie at or near their edges, and where its own levels pointed to a narrower gap. So a place that symmetry doesn't fix is usually taken from those bands, and is only rough.", "An atomic sphere holds only a third to three quarters of a 4d or 5d ion's spin.", "Coordinates of k are in the reciprocal axes of the conventional cell.", "The remaining notes are on the crystal's structure and ground state.", "r²SCAN can choose the wrong magnetic order, or give one to a crystal that really has none."], "caution": "Some of these results are doubtful; see the notes after them.", "structure": {"cell": {"a": 10.563, "b": 3.138, "c": 7.632, "beta": 128.52}, "sites": [["Na", "4i", 0.1702, 0, 0.7865], ["Li", "4i", 0.3428, 0, 0.6274], ["Rh", "2a", 0, 0, 0], ["O", "4i", 0.2194, 0, 0.3047], ["O", "4i", 0.438, 0, 0.1056]], "relaxed_in": "r²SCAN", "starting_structure": "a calculated one from the Alexandria database"}, "values": {"band_gap_eV": 1.57, "gap_type": "indirect", "valence_top_at": "zone-boundary point k = (0, 0, 0.5)", "conduction_bottom_at": "near k = (1.03, 0.28, −0.27)", "least_direct_gap_eV": 1.73, "least_direct_gap_at": "near k = (0.95, 0.26, −0.71)", "sizes_of_the_largest_moments_within_atomic_spheres_μB": {"Rh": 0.59}}, "ground_state": {"method": "r²SCAN", "program": "dft", "energy_above_hull_meV_per_atom": 23, "band_gap_eV": 0.08, "magnetic_order": "ferromagnetic", "kind_of_order_is_decided_in_this_method": false}, "notes_on_the_results": {"notes": ["Both edges belong to the minority spin.", "HSE06 can hold up moments and open a false gap in a compound of a 4d or 5d metal that is really a metal, as many ruthenates and molybdates are.", "The remaining notes are on the crystal's structure and ground state.", "The magnetic order is undecided, since the lowest states are too close to rank with confidence.", "A distortion to a lower symmetry strains the crystal by up to 0.5% and shifts atoms by up to 0.02 Å, which is averaged out in the structure that is given.", "The ground state leaves out spin–orbit coupling, which is strong on Rh, and can change or remove the moments, and with them the order and any gap."]}, "run_times": {"this_property": ["HSE06 single point with band energies, 2 runs (9 atoms, 84 k-points, spin-polarised): 25 s (bands at 10 k-points) and 44 s (bands at 14 k-points) on 16 vCPUs (Intel Xeon)."]}}